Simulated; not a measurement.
{"formula": "Mg2HgZnSe4", "space_group": "I-42m", "property": "point defect", "of": {"defect": "Mg vacancy"}, "method": {"name": "r²SCAN+rVV10 supercell at one k-point, searched from several starting structures in PBEsol, corrected for its size, and set against HSE06's band edges", "program": "VASP 6.6.1, with our DFT code for the band edges and the permittivity, and pydefect 0.10.1 for the correction", "known_error": "This sort of defect wasn't checked systematically, but donors' levels deeper than 0.1 eV were 0.4 eV from measured ones on average, and anion vacancies' 0.6 eV, and localised holes were up to 0.8 eV too deep; formation energies were 0.5 eV off for Schottky and Frenkel pairs, nearly all in halides, and a like calculation of neutral oxygen vacancies was 0.8 eV off."}, "notes": ["Charges from +4 to −2 were calculated, in a supercell of 48 atoms whose images lie 11.1 Å apart. There, at one mean-value k-point, away from Γ, VASP relaxed 42 defect structures with PBEsol, and then, with r²SCAN+rVV10, the best at each charge that the defect held. A relaxation stops, often at its first step in the second functional, once it is predicted to gain under 4 meV more in the first or 8 meV in the second, and that gain is counted. One that runs out of steps may have up to 50 meV left. The size correction (after Kumagai and Oba) uses a static permittivity of 9.8 to 10.1 by axis.", "At a charge of 0 or above, the vacancy's holes can bond the anions around it in many ways. So further starting structures brought those anions together, or moved one towards the empty site. The most promising new structures, if any, were also relaxed in r²SCAN+rVV10, and count where it finds them clearly lower. A still lower one isn't ruled out.", "The remaining notes are on the crystal's structure and ground state.", "The gap in r²SCAN+rVV10 is typically 20 to 30% too narrow, by our tests.", "With spin–orbit coupling a gap in r²SCAN+rVV10 is usually too narrow, so it needn't be nearer the real one than the gap without."], "caution": "Some of these results are doubtful; see the notes after them.", "structure": {"cell": {"a": 5.936, "c": 11.681}, "sites": [["Mg", "4d", 0, 0.5, 0.25], ["Hg", "2a", 0, 0, 0], ["Zn", "2b", 0, 0, 0.5], ["Se", "8i", 0.2338, 0.2338, 0.3747]], "relaxed_in": "r²SCAN+rVV10", "starting_structure": "a calculated one from the Alexandria database"}, "values": {"host_band_gap_eV": 2.13, "stable_charges": [2, 0, -1, -2], "transition_levels": [{"charges": "+2/0", "above_valence_band_eV": 0.55, "below_conduction_band_eV": 1.58}, {"charges": "0/-1", "above_valence_band_eV": null, "below_conduction_band_eV": null}, {"charges": "-1/-2", "above_valence_band_eV": 1.21, "below_conduction_band_eV": 0.92, "kind": "hole localised at the defect"}], "formation_energy_with_fermi_level_at_valence_band_top_eV": {"+4": 1.2, "+3": 1.02, "+2": 0.99, "+1": 1.99, "0": 2.1, "-1": 2.77, "-2": 3.98}, "formation_energy_with_fermi_level_in_mid_gap_eV": 1.7, "growth_for_these_energies": {"favours_the_defect": "most", "chemical_potentials_from_elements_at_0_K_eV": {"Mg": -2.88}, "in_equilibrium_with": ["the phases into which the crystal would decompose, in its place", "solid MgSe from the Materials Project", "solid MgSe₂ from the Materials Project"]}, "opposite_growth": {"chemical_potentials_from_elements_at_0_K_eV": {"Mg": -2.44}, "in_equilibrium_with": ["the phases into which the crystal would decompose, in its place", "elemental Hg", "solid HgSe from the Materials Project", "solid MgSe from the Materials Project"], "adds_to_formation_energy_eV": 0.44}, "unpaired_electrons": {"+2": 0, "0": 0, "-1": 1, "-2": 0}, "capture_of_a_carrier": {"charge_before": 2, "captures": "electron", "zero_phonon_line_eV": 1.13, "relaxation_energy_eV": 0.77, "mean_phonon_energy_meV": 17, "huang_rhys_factor": 45.5, "classical_barrier_to_nonradiative_capture_eV": 0.04, "emission_peak_if_radiative_eV": null, "emission_width_at_300_K_eV": null}}, "ground_state": {"method": "r²SCAN+rVV10", "program": "our DFT code", "energy_above_hull_meV_per_atom": 29, "magnetic_order": "none"}, "notes_on_the_results": {"notes": ["Aligned by the mean electrostatic potential, HSE06's valence-band top lies 0.31 eV below r²SCAN+rVV10's, and its conduction-band bottom 0.21 eV above r²SCAN+rVV10's, whose gap is 1.61 eV with the supercell's settings. These values leave out spin–orbit coupling, which narrows the ground state's gap by 0.11 eV. Unless it is said below, a deep level stays put while those edges move, so its depth changes by that edge's shift.", "The level (+2/0) takes more than one electron at once (negative U), and there the charge +1 lies 0.45 eV higher. The level (0/−1) isn't settled, since if the localised hole comes out too deep, it comes out too near the valence band. The crossing (0/−2) doesn't depend on that, and lies 0.94 eV above the valence-band top. At the level (−1/−2) the hole is localised on a single Se (one with 1 Hg, 1 Mg and 1 Zn neighbours). Its energy is taken from the orbital that it empties, in the distorted cell with that orbital filled, since r²SCAN would spread it out, and moves with the valence-band top from r²SCAN to HSE06.", "At a charge of −2, its 4 nearest Se (at first 2.56 Å away) move about 0.2 Å inwards. At a charge of 0, one Se atom nearby moves 1.1 Å towards the site, and then has 1 Se at 2.41 Å, 1 Mg at 2.64 Å and 1 Hg at 2.68 Å, while one other Se atom moves 0.7 Å. At a charge of +2, one Se atom nearby moves 2.3 Å, into the empty site, and then has 2 Se at 2.40 Å. At a charge of −1 the defect has the localised hole. 65% of its orbital is on one Se, with 6% on another Se nearby. The first Se's bond to Zn, of 2.40 Å, lengthens by 0.08 Å, its bond to Mg, of 2.52 Å, lengthens by 0.09 Å, and its bond to Hg, of 2.57 Å, lengthens by 0.13 Å. The Se moves 0.37 Å relative to those neighbours.", "At a charge of +4 it or the atoms near it can rearrange, but the best such structure that was found misses being stable by 0.21 eV where it comes nearest: one Se atom nearby moves 2.0 Å towards the site, and then has 2 Se at 2.32 to 2.40 Å, while one other Se atom moves 2.0 Å towards the site, and 4 atoms have between them formed 3 Se–Se bonds of 2.32 to 2.40 Å.", "These energies put the crystal 29 meV per atom above its competing phases of other formulas, which is within the functional's error, so it is taken as level with them, which narrows the chemical potentials' range or fixes them.", "At a charge of +2 the defect can capture an electron from the conduction-band bottom, which frees 1.13 eV. The atoms then move, by 8.1 amu^½ Å in mass-weighted distance, and give 0.77 eV to phonons, so the emission peaks at 0.36 eV. Of that relaxation, 0.12 eV is the correction for the cell's size, mostly for the ions' polarisation beyond it. The motion and its forces are only those within the cell. By the forces that set off that motion, the phonons' mean energy is 17 meV, and so the Huang–Rhys factor is 46. That makes the band 0.27 eV wide at half its height in the cold, and 0.48 eV at 300 K. The two states' parabolas cross 0.04 eV up, which is the classical barrier to capture without light. Any error in HSE06's gap passes into these energies. This capture is at the level (+2/+1), 1.00 eV above the valence-band top and 1.13 eV below the conduction-band bottom. That isn't among the levels above, since the state at a charge of +1 misses being stable by 0.45 eV where it comes nearest. In that state, with one unpaired electron and 76% of the atoms' spin on two Se, one Se atom nearby moves 2.4 Å, into the empty site, and then has 2 Se at 2.38 to 2.87 Å and 1 Mg at 2.87 Å. Stiff modes rule the phonons' mean energy, so the Huang–Rhys factor is a lower bound. By these energies so much of what the capture frees goes to phonons that it would hardly give light, so its peak and width are only for information. In our tests in GaN, this method's emission peaks were 0.15 to 0.9 eV too low.", "These numbers aren't settled, and are only for information. Counted from the valence-band top, the runs put the level (0/−1) at 0.67 eV.", "With the Fermi level less than 0.14 eV below the conduction-band bottom its energy is below zero, so it would form until it had pushed the Fermi level back.", "The size correction reaches 2.0 eV, so the energy at a charge of +4 is less sure. The charge −1 is stable by only 0.27 eV, which is within this method's error, so it may not be stable at all. Only the nearest neighbours are listed, so longer bonds may be left out."]}, "run_times": {"this_property": ["Our DFT code, r²SCAN single point, 2 runs (8 atoms): 8 s (75 k-points) and 9 s (200 k-points) on 4 vCPUs (Intel Xeon 6975P-C).", "Our DFT code, r²SCAN single point with band energies, 3 runs (8 atoms): from 9 s (75 k-points, bands at 3 k-points) to 15 s (75 k-points, bands at 49 k-points) on 4 vCPUs, summing to 33 s.", "Our DFT code, HSE06 single point (8 atoms, 75 k-points): 30 s on 16 vCPUs (AMD EPYC).", "Our DFT code, r²SCAN DFPT Γ-point phonons, permittivity and Born charges with their ground state (8 atoms, 75 k-points, 7×7×7 k-mesh for the density and further k-points of its own for the field's response): 88 s on 4 vCPUs (AMD EPYC 9R45).", "pydefect, finite-size charge corrections, 51 runs: 2 to 4 s each on 4 vCPUs, summing to 1.9 min.", "Its runs, timed or not, include those on the perfect crystal, and any on an element, but not those behind its hull of competing phases."]}}